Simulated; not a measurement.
{"formula": "Ra3USe7", "space_group": "Imm2", "property": "band gap", "method": {"name": "HSE06, without phonons or spin–orbit coupling", "program": "dft", "known_error": "We have no test on such magnets, and in our tests on four magnetic dioxides of actinides HSE06 missed the measured gap by 0.3 eV on average."}, "notes": ["Whether the gap is direct is judged in the zone of the magnetic cell, which is twice as large as the crystal's primitive cell and folds its bands.", "Spin–orbit coupling, which is left out, splits a partly filled f shell, and may change this gap markedly.", "The remaining notes are on the crystal's structure and ground state.", "Nearly all the compounds of Ra from which the hull is built are copies of like elements' compounds, so a missing competing phase is likelier than usual.", "A partly filled 5f shell has several states in r²SCAN, and a calculation can end in one that is up to 0.1 eV per atom above the lowest, with another gap and another ranking of the magnetic orders.", "The ground state's moments on uranium are the spins alone, without the orbital moments that spin–orbit coupling brings. The real moments on uranium, and their order, may be quite different, or they may vanish.", "r²SCAN puts the filled 5f levels of uranium too high and the empty ones too low, so the real gap may be much wider than r²SCAN's.", "r²SCAN+rVV10 can choose the wrong magnetic order, or give one to a crystal that really has none."], "caution": "The crystal's structure or ground state is in some doubt; see the notes after the results.", "values": {"band_gap_eV": 1.8, "gap_type": "indirect", "least_direct_gap_eV": 1.95, "band_gap_with_spin_orbit_eV": null}, "structure": {"cell": {"a": 5.875, "b": 12.625, "c": 9.644}, "sites": [["Ra", "2a", 0, 0, 0], ["Ra", "4d", 0, 0.2577, 0.2942], ["U", "2b", 0, 0.5, 0.9139], ["Se", "2a", 0, 0, 0.3599], ["Se", "4c", 0.2969, 0, 0.6928], ["Se", "4d", 0, 0.2728, 0.9491], ["Se", "4d", 0, 0.4056, 0.6232]], "relaxed_in": "r²SCAN+rVV10", "starting_structure": "a guess, made by putting other elements into another crystal's structure, with its cell estimated from like compounds, by learned potentials and a fit to DFT's volumes"}, "ground_state": {"method": "r²SCAN+rVV10", "program": "dft", "energy_above_hull_meV_per_atom": 18, "band_gap_eV": 0.53, "band_gap_with_spin_orbit_eV": 0.48, "magnetic_order": "antiferromagnetic"}, "notes_on_the_results": {"notes": ["HSE06 with spin–orbit coupling isn't set up here for magnets. The change that the coupling makes in r²SCAN+rVV10 would leave a gap of 1.75 eV, but what it does to this partly filled shell there needn't hold in HSE06.", "The remaining notes are on the crystal's structure and ground state.", "The ground state's band edges weren't searched for again with spin–orbit coupling, so its gap with that may be too wide."]}, "run_times": {"this_property": ["HSE06 single point with band energies, 2 runs (22 atoms, 9 k-points, bands at 2 k-points, spin-polarised): 29 to 56 min each on 32 vCPUs (Intel Xeon).", "PBEsol+U single point, with its SCF unconverged (22 atoms, 5 k-points, spin-polarised): 7.9 min on 4 vCPUs (Intel Xeon).", "PBEsol+U single point, 2 runs (22 atoms, 5 k-points, spin-polarised): 2.4 to 4.3 min each on 4 vCPUs (Intel Xeon).", "PBEsol+U search for the lowest filling of the orbitals (22 atoms, 5 k-points, spin-polarised, light settings): 6.5 min on 16 vCPUs (Intel Xeon).", "Together these used 48 vCPU-hours."]}}